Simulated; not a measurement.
{"formula": "MnAl2TeO8", "space_group": "Cmmm", "property": "altermagnetism and spin splitting", "method": {"name": "r²SCAN+U (U = 1.7 eV on Mn)", "program": "dft", "known_error": "Its classing of a given order agreed with a second analysis for all 137 antiferromagnets in our tests, so it is as sure as the calculated order and structure."}, "notes": ["These values belong to the calculated collinear order, which may well not be the real one, and another order would have others.", "In the calculated order, spins are opposed in half of the Mn–Mn pairs at 4.45 Å and in all at 5.83 Å. The real crystal's pattern can be another.", "The values leave out spin–orbit coupling.", "The remaining notes are on the crystal's structure and ground state.", "In our tests on oxides, the gap in r²SCAN with a U missed measured ones by 0.5 eV on average, and was about as often too wide as too narrow.", "r²SCAN+U can choose the wrong magnetic order, or give one to a crystal that really has none."], "values": {"is_altermagnet": false, "largest_spin_moment_within_a_sphere_μB": 2.59}, "structure": {"cell": {"a": 6.172, "b": 6.412, "c": 5.829}, "sites": [["Mn", "2a", 0, 0, 0], ["Al", "4l", 0, 0.5, 0.2395], ["Te", "2d", 0, 0, 0.5], ["O", "4g", 0.3037, 0, 0], ["O", "4h", 0.3097, 0, 0.5], ["O", "8n", 0, 0.1951, 0.2498]], "relaxed_in": "r²SCAN+U (U = 1.7 eV on Mn)", "starting_structure": "a calculated one from the Alexandria database"}, "ground_state": {"method": "r²SCAN+U", "program": "dft", "energy_above_hull_meV_per_atom": 40, "magnetic_order": "antiferromagnetic"}, "notes_on_the_results": {"notes": ["It isn't an altermagnet, since a translation takes one spin's atoms to the other's, which makes the two spins' bands the same at every k-point. None of the orders that were searched is one."]}}